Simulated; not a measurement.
{"film": "amorphous In–Zn oxide (In:Zn = 1:5)", "defect": "two H in an oxygen vacancy", "method": "Plane-wave PAW DFT in VASP 6.6.1, with the potentials In_d, Ga_d_GW, Zn, O and H, at 450 eV, in a periodic amorphous cell of about 72 metal atoms, made self-consistent at the one k-point (¼, ¼, ¼). Each run begins with a rough one in PBEsol, which in a charged cell gives a BRMIX warning, as it starts from neutral atoms. Every run is a single point at a structure that r²SCAN relaxed in our DFT code, in a cell that a learned potential had quenched. A defect's structure is a minimum from a search about one site. It needn't be the lowest there, nor its charge the stable one. The cell has one defect for about 100 O, and a uniform background cancels any charge. Its O are matched to the perfect film's by the least movement, which also names any vacant site, and a distance from the defect is from the nearest of that site and its H. r²SCAN and LAK are meta-GGAs, and HSE06 is a screened hybrid. A shift is a core electron's binding energy, as XPS sees it, less its element's mean in the perfect cell. An initial-state shift has no hole, and is that of the depth of r²SCAN's 1s level, for the metals too. A shift with the hole comes from the cost in total energy of taking an electron from one atom's O 1s, In 3d, Ga 2p or Zn 2p shell and out of the cell, while the valence electrons relax, without spin, and the atoms and the other core electrons are held. That cost less the 1s level's depth is set against its mean over eight O, or two atoms of that metal, drawn at random from the perfect cell, and the difference is added to the initial-state shift. A defect's cell is aligned with the perfect one on the levels of the half of the atoms that lie furthest from the defect. The atoms described are any hydroxyl's O, the nearest metal to any H on metal and, where electrons are trapped, the nearby metal or pair of metals whose spheres gain most s electrons in r²SCAN. Beside an H, those must also match the metals that hold the electrons in our DFT code. If that leaves no O or no metal, the most changed one is added, which is that within 4 Å whose 1s level the defect moves most, up or down. In, Ga and Zn count as bonded to O within 2.65, 2.35 and 2.5 Å, and to H within 2.45, 2.2 and 2.25, and H to O within 1.3.", "film's_making": "The film is modelled by 6 cubic, periodic and stoichiometric cells of 150 atoms, with no surface and no hydrogen of their own. A learned potential cooled each from a melt, at 30 K/ps from 1,900 to 700 K, at no pressure. Most compositions were cooled more slowly, but those like this one then tend to crystallise. 2 more of this film's cells were dropped for beginning to crystallise. r²SCAN relaxed the cells to zero pressure, though a cube keeps a shear stress of about 1 GPa, and aged them: it put a vacancy (neutral, and +2) or a proton at each O, or a hydride beside each metal atom, relaxed, undid that and relaxed again, and kept any form that was over 0.04 eV lower with no O–O or metal–metal bond. A wider search can still find lower ones. A sputtered or ALD film isn't made so, and its structure may differ.", "known_errors": "An initial-state shift can have the wrong sign beside a defect: in our first 450 or so defects, r²SCAN's hole added 0.4 to 1.0 eV at a hydroxyl, and took 0.3 to 1.0 eV from a metal with trapped electrons, 0.2 ± 0.1 from a hydride's metal and 0.1 ± 0.2 from an O beside a vacancy. Beside a charged defect that was alone, with no free carriers, the shifts would be roughly 0.2 eV higher for each positive charge and lower for each negative one, which can be 100% of them, and that isn't added. The few drawn atoms leave the zero of the shifts with a hole unsure by about 0.04 eV, or 8% of a shift of 0.5 eV. In five defects' cells, a cutoff of 600 eV or four k-points moved r²SCAN's shifts by at most 0.01 eV, or 2% of their mean size. Between gases, such shifts were within about 5% of those of PySCF with all electrons, though each metal had only two or three gases. No larger cell was tried, and no second code has repeated a film.", "lab_check": "Against hydroxyls' measured O 1s shifts in eight crystalline hydroxides and oxyhydroxides, r²SCAN's were 14% (0.16 eV) off on average, mostly too small, which passes our bar of 25%. LAK's and HSE06's were 12% off. In amorphous InGaZnO₄, ZnGa₂O₄ and ZnAl₂O₄, seven separations of O 1s from a metal's line, less the same in that metal's own oxide, were 92% (0.23 eV) off in r²SCAN, which misses that bar, though the sources themselves scatter by 0.1 to 0.3 eV. The shifts of metal–metal bonds in GaSe and InSe had the right sign and were 33% too small, but are too few for a test. No shift at a vacancy or a hydride was checked.", "series": "XPS shifts: pairs of H in oxygen vacancies in amorphous In–Zn oxide (In:Zn = 1:5)", "cell": {"name": "cell 4, site 113", "atoms_with_no_defect": "In12 Zn60 O78", "side_Å": 12.29, "film's_density_g/cm³": 5.92}, "charge": "+2", "hydrogen_is": "one H on metal and a hydroxyl", "metals_about_the_vacant_site_in_the_perfect_film": "Zn4", "atoms_within_4_Å_of_the_defect_or_described_below,_by_their_numbers_in_this_cell,_xyz_in_Å": "the vacant site: -0.31 -0.15 0.28; H 149: 0.00 0.00 0.00; H 150: -0.46 1.57 -2.20; O 128: -1.47 1.67 -2.00; O 145: 0.92 1.02 -2.40; Zn 70: -1.44 1.09 -0.12; Zn 34: 1.32 0.66 1.04; Zn 46: 0.51 -0.72 -1.67; Zn 59: -2.02 0.63 -3.63; O 112: -2.78 -0.31 -0.19; Zn 33: -2.12 3.32 -3.00; Zn 39: -2.29 -1.42 1.30; Zn 31: 2.13 1.96 -1.26; O 75: -0.65 4.38 -2.39; O 130: 1.31 2.53 0.39; Zn 20: 0.45 3.98 -0.87; O 100: -0.88 -2.70 1.56; O 124: 0.83 0.54 2.88; O 108: 2.78 -0.58 0.74; O 137: -1.03 -1.87 -2.05; O 73: -1.80 -0.20 2.86; O 139: -0.50 -0.29 -4.52; In 11: 1.35 0.83 -4.44; O 102: -1.69 2.46 1.20; O 142: -2.12 2.27 -4.73; In 2: -0.05 -1.42 3.10; O 99: 1.03 2.89 -4.86; Zn 32: 1.04 4.34 -3.56; O 96: 2.23 -1.59 -2.10; O 103: 2.20 3.78 -2.08; Zn 40: 2.48 -2.49 -0.52; In 10: -1.02 1.85 3.17; Zn 69: -3.02 -1.53 -1.73; Zn 63: -0.63 -3.56 -1.26; O 144: -3.57 -0.46 -3.27; Zn 24: -0.64 2.90 -5.87", "about_this_form": ["The film doesn't go back once this defect is undone, so its changes include a lasting rearrangement."], "atoms": [{"line": "O 1s of atom 128", "is": "a hydroxyl's O", "neighbours_(and_how_many_O_each_metal_has)": "Zn at 1.96 Å (3 O), Zn at 2.02 Å (4 O), Zn at 2.04 Å (4 O); H at 1.026 Å", "from_the_defect_Å": 1.03, "in_the_perfect_film": "Zn at 1.91 Å (4 O), Zn at 1.96 Å (4 O), Zn at 2.01 Å (4 O), Zn at 2.24 Å (4 O)", "moved_from_there_Å": 0.29, "initial-state_shift_in_r²SCAN_eV": 0.52, "of_which_the_change_from_the_perfect_film_eV": 0.87, "shift_with_the_hole_eV": {"r²SCAN": 1.16, "LAK": 1.27, "HSE06": 1.18}}, {"line": "Zn 2p of atom 34", "is": "the nearest metal to an H on metal", "neighbours": "O at 1.91, 1.93 and 1.98 Å; H at 1.80 Å; nearest metal Zn at 2.75 Å", "from_the_defect_Å": 1.8, "in_the_perfect_film": "O at 1.93, 1.94, 1.97 and 2.01 Å; nearest metal Zn at 2.73 Å", "moved_from_there_Å": 0.08, "initial-state_shift_in_r²SCAN_eV": 0.59, "of_which_the_change_from_the_perfect_film_eV": 0.79, "shift_with_the_hole_eV": {"r²SCAN": 0.29, "LAK": 0.26, "HSE06": 0.32}}], "other_atoms_within_4_Å": {"columns": "the atom (and its neighbours), its distance from the defect in Å, its initial-state shift in r²SCAN, and the change in that from the perfect film, in eV", "rows": ["O 145 (InZn2, was InZn3) 1.50 -0.07 -0.04", "Zn 70 (3 O and 1 H, was 4 O) 1.72 0.56 0.67", "Zn 46 (3 O and 1 H, was 4 O) 1.89 0.76 0.72", "Zn 59 (4 O) 2.32 0.08 0.18", "O 112 (Zn4) 2.52 0.19 0.36", "Zn 33 (4 O) 2.54 0.01 0.10", "Zn 39 (4 O, was 5 O) 2.56 0.26 0.25", "Zn 31 (4 O) 2.79 0.06 -0.08", "O 75 (Zn4) 2.82 0.24 0.06", "O 130 (Zn4) 2.88 0.24 -0.04", "Zn 20 (4 O) 2.90 0.56 -0.01", "O 100 (In2Zn, was In2Zn2) 2.91 0.37 -0.20", "O 124 (In2Zn2) 2.92 0.08 0.13", "O 108 (Zn4) 2.93 -0.09 -0.16", "O 137 (Zn4) 2.96 0.59 0.27", "O 73 (In2Zn2) 2.97 -0.09 -0.05", "O 139 (InZn3) 2.97 0.25 -0.01", "In 11 (5 O) 2.98 0.03 -0.12", "O 102 (InZn3) 3.09 0.14 -0.09", "O 142 (Zn4) 3.10 -0.02 0.10", "In 2 (5 O) 3.10 -0.04 -0.34", "O 99 (InZn3) 3.32 0.52 -0.10", "Zn 32 (4 O) 3.43 0.18 -0.15", "O 96 (Zn3, was Zn4) 3.45 0.06 0.54", "O 103 (Zn4) 3.46 0.33 -0.01", "Zn 40 (4 O) 3.55 0.72 0.51", "In 10 (6 O) 3.59 -0.39 -0.11", "Zn 69 (4 O) 3.65 -0.02 0.14", "Zn 63 (3 O, was 4 O) 3.76 0.69 0.47", "O 144 (Zn4) 3.86 0.13 0.13", "Zn 24 (4 O) 3.91 -0.35 -0.04"]}, "initial-state_shifts_in_r²SCAN_of_the_cell's_76_O_other_than_a_hydroxyl's": {"mean_change_from_the_perfect_film_of_the_16_within_4_Å_eV": 0.06, "greatest_eV": {"here": 0.69, "at_the_same_sites_in_the_perfect_film": 0.67}, "number_over_+0.8_eV": {"here": 0, "at_the_same_sites_in_the_perfect_film": 0}}, "rough_addition_to_the_shifts_beside_the_defect_if_it_were_alone,_with_no_background_or_free_carriers,_as_a_point_charge_in_the_film's_calculated_static_permittivity_eV": 0.46, "mean_seconds_for_one_hole_on_16_vCPUs,_with_the_last_two_starting_from_r²SCAN's_orbitals": {"the start in PBEsol": 134, "r²SCAN": 218, "LAK": 374, "HSE06": 1496}, "run_times": ["r²SCAN ground state, with core levels and field gradients, in VASP, 2 runs (150 to 151 atoms): 301 to 481 s each on 16 vCPUs (AMD EPYC).", "single points with a core hole in r²SCAN, then LAK, then HSE06, in VASP, 2 runs (151 atoms): 1,854 to 2,596 s each on 16 vCPUs (AMD EPYC).", "LAK ground state, with core levels and field gradients, in VASP (151 atoms): 521 s on 16 vCPUs (AMD EPYC).", "HSE06 ground state, with core levels and field gradients, in VASP (151 atoms): 1,778 s on 16 vCPUs (AMD EPYC)."]}